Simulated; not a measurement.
{"formula": "C10H14CdN8O2", "space_group": "P-1", "property": "effective masses", "method": {"name": "r²SCAN+rVV10 without spin–orbit coupling or phonons, as the bare bands' conductivity masses, averaged over each edge's carriers at 300 K", "program": "The DFT code and BoltzTraP2 26.3.1"}, "notes": ["A carrier's mass is the harmonic mean over directions.", "The distance to the next band is the least at one k-point, among the states within 0.1 eV of the edge.", "Coordinates of k are in the reciprocal axes of the conventional cell.", "The remaining notes are on the crystal's structure and ground state.", "The gap in r²SCAN+rVV10 is typically 20 to 30% too narrow, by our tests."], "caution": "Some of these results are doubtful; see the notes after them.", "structure": {"cell": {"a": 6.325, "b": 7.507, "c": 8.085, "alpha": 98.9, "beta": 104.1, "gamma": 104.77}, "sites": [["Cd", "1a", 0, 0, 0], ["C", "2i", 0.1452, 0.8107, 0.5404], ["C", "2i", 0.2047, 0.6296, 0.9028], ["C", "2i", 0.2535, 0.3365, 0.8645], ["C", "2i", 0.457, 0.1235, 0.2981], ["C", "2i", 0.4018, 0.6794, 0.4057], ["O", "2i", 0.258, 0.1322, 0.2764], ["N", "2i", 0.1627, 0.762, 0.9663], ["N", "2i", 0.258, 0.1876, 0.8899], ["N", "2i", 0.257, 0.4942, 0.8202], ["N", "2i", 0.3723, 0.7939, 0.5552], ["H", "2i", 0.0233, 0.6718, 0.5231], ["H", "2i", 0.0903, 0.8686, 0.4272], ["H", "2i", 0.1486, 0.9048, 0.6582], ["H", "2i", 0.3003, 0.5313, 0.3834], ["H", "2i", 0.4184, 0.3111, 0.5691], ["H", "2i", 0.3445, 0.7304, 0.2884], ["H", "2i", 0.5047, 0.0433, 0.1953]], "relaxed_in": "r²SCAN+rVV10", "starting_structure": "a measured one from the Crystallography Open Database"}, "values": {"electron_mass_mₑ": 3.5, "electron_masses_by_direction_mₑ": {"at 24° from b": 2.5, "at 18° from the normal to the bc plane": 3.5, "at 19° from [011]": 6.2}, "electron_density_of_states_mass_mₑ": 4.9, "effective_density_of_conduction_states_at_300_K_per_cm3": 2.7e+20, "conduction_bottom_at": "near k = (0.43, 0.17, −0.4)", "distance_to_the_next_conduction_band_eV": 0.06, "hole_mass_mₑ": 6.7, "hole_masses_by_direction_mₑ": {"at 23° from [01−1]": 4.4, "at 22° from [101]": 5.8, "at 3° from [1−1−1]": 20}, "hole_density_of_states_mass_mₑ": 9.8, "effective_density_of_valence_states_at_300_K_per_cm3": 7.7e+20, "valence_top_at": "Γ", "distance_to_the_next_valence_band_eV": 0.04}, "ground_state": {"method": "r²SCAN+rVV10", "program": "dft", "energy_above_hull_meV_per_atom": 215, "magnetic_order": "none"}, "notes_on_the_results": {"notes": ["HSE06 puts the valence top at zone-boundary point k = (0, 0.5, 0), so the holes' masses may differ from these.", "The remaining notes are on the crystal's structure and ground state.", "Its volume ends 10% smaller and its cell's c ends 6% shorter than in the measured structure from which it began. The calculation leaves out thermal and zero-point expansion."], "on_the_method": {"known_error": "We have no test on bands as narrow as its electrons' and holes', whose masses depend strongly on the functional, and whose real carriers often hop as small polarons."}}, "run_times": {"this_property": ["r²SCAN+rVV10 single point with band energies, 6 runs (35 atoms, 36 k-points): from 7 s (bands at 2 k-points) to 26 s (bands at 303 k-points) on 16 vCPUs (AMD EPYC), summing to 1.7 min.", "BoltzTraP2, band interpolation and Boltzmann transport (35 atoms, 8 bands, 488 irreducible k-points): 7 s on 4 vCPUs (Intel Xeon).", "Together these used 28 vCPU-minutes."]}}